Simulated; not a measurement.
{"formula": "Rb2LiNd(BO3)2", "space_group": "Pbcm", "property": "band gap", "method": {"name": "HSE06, without phonons or spin–orbit coupling", "program": "our DFT code"}, "notes": ["Real 4f levels can lie within the gap, and absorb light below it.", "The remaining notes are on the crystal's structure and ground state.", "Nd is calculated as trivalent, with its 4f electrons held in the core, so their moment and levels are left out. Its PAW file is pslibrary's, regenerated with an added f projector that was set by agreement with VASP."], "values": {"band_gap_eV": 6.05, "gap_type": "direct", "valence_top_at": "Γ", "conduction_bottom_at": "Γ", "least_direct_gap_eV": 6.05}, "structure": {"cell": {"a": 7.103, "b": 9.709, "c": 10.134}, "sites": [["Rb", "8e", 0.2205, 0.0841, 0.0563], ["Li", "4d", 0.0485, 0.3489, 0.25], ["Nd", "4d", 0.3623, 0.7368, 0.25], ["B", "4c", 0.8084, 0.25, 0], ["B", "4d", 0.3397, 0.439, 0.25], ["O", "4c", 0.6118, 0.25, 0], ["O", "4d", 0.1852, 0.5243, 0.25], ["O", "4d", 0.3124, 0.2978, 0.25], ["O", "4d", 0.4811, 0.9942, 0.25], ["O", "8e", 0.1006, 0.6952, 0.6069]], "relaxed_in": "r²SCAN", "starting_structure": "a measured one from the Crystallography Open Database"}, "ground_state": {"method": "r²SCAN", "program": "our DFT code", "energy_above_hull_meV_per_atom": 0, "band_gap_eV": 5.04, "magnetic_order_without_4f_moments": "none"}, "notes_on_the_results": {"on_the_method": {"known_error": "In our tests on 19 crystals other than halides to which it gave over 6 eV, HSE06 missed the measured gap, mostly an edge of absorption, by 0.65 eV on average, and was usually too narrow."}}, "run_times": {"this_property": ["Our DFT code, HSE06 single point with band energies (48 atoms, 12 k-points, bands at 6 k-points): 6.4 min on 32 vCPUs (AMD EPYC)."]}}